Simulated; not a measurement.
{"material": "PtSeS on HfSe₂", "family": "stacked monolayers of transition-metal dichalcogenides", "design": {"first": "HfSe2", "second": "PtSeS"}, "what": "The band offsets of one monolayer on another. The barrier for an electron is the second sheet's conduction edge less the first's, and for a hole the first's valence edge less the second's. Where a sheet's two faces are of different elements, the one named last faces the other sheet. A polar sheet's free structure may be given either way up. No sheet's stability was tested. Structures are Cartesian, in Å.", "method": "Each free sheet is relaxed in r²SCAN+rVV10 within its structure type, after a rough relaxation in PBEsol. Its band edges against the vacuum are HSE06's, with r²SCAN's shift by spin–orbit coupling. A slightly strained common cell, relaxed in r²SCAN+rVV10, adds the dipole that joining makes. It stands for a twisted or incommensurate stack, on which the spacing and binding depend. The sheets' mixing of states and screening of each other are left out, as are excitons, and an alloy is one ordered cell. All is in VASP, without spin polarisation.", "check_against_measurements": {"summary": "Five measured barriers for electrons, all between dichalcogenides of Mo, W or Pt, were missed by 0.07 eV on average, and the difference between two that share a sheet by 0.13 eV, against 0.29 for predicting no change. Three are differences of excitons' energies that neglect their binding, so are probably too small (Baranowski 2017, Catanzaro 2023, Zhao 2024), one is converted from a valence offset (Li 2021, with Goryca 2019's gaps), and the only one from tunnelling spectra was missed by 0.26 eV (Zhang 2025). No polar sheet, no sheet of Zr, Hf or Pd, and no gap or binding energy was checked.", "properties": {"barrier for electrons": {"bar": "missed, with only five measured junctions and four independent changes, where it asks for six of each (their error in a change was 0.13 eV, against 0.29 for predicting none)", "least_change_taken_as_resolved": "0.3 eV"}}, "failed": {"barrier for holes": "an error in a change of 1.12 eV, against a bar of 0.35 and 1.07 for predicting no change, mostly through three doubtful measurements among nine"}}, "caution": "Some of these results are doubtful; see the notes after them.", "first": {"name": "HfSe2", "formula": "HfSe2", "structure_type": "octahedra, like CdI₂", "edges_against_the_facing_vacuum_eV": {"r2SCAN": {"valence": -5.887, "conduction": -4.928}, "HSE06": {"valence": -6.115, "conduction": -4.794}, "HSE06_with_spin_orbit_shift": {"valence": -5.924, "conduction": -4.792}}, "edges_in_this_cell's_zone": ["Γ", "M"], "gap_eV": 1.132, "least_direct_gap_eV": 2.052, "vacuum_rise_from_far_to_facing_side_eV": -0.0, "before_relaxing": {"symbols": ["Se", "Hf", "Se"], "cell": [[3.861, 0.0, 0.0], [-1.9305, 3.343724, 0.0], [0.0, 0.0, 17.046895]], "positions": [[-0.0, 2.229149, 7.0], [0.0, 0.0, 8.523448], [1.9305, 1.114575, 10.046895]]}, "relaxed": {"symbols": ["Se", "Hf", "Se"], "cell": [[3.752469, 0.0, 0.0], [-1.876235, 3.249734, 0.0], [0.0, 0.0, 17.114778]], "positions": [[-0.0, 2.166489, 7.0], [-0.0, 0.0, 8.557389], [1.876235, 1.083245, 10.114778]]}}, "second": {"name": "PtSeS", "formula": "PtSeS", "structure_type": "octahedra, like CdI₂", "edges_against_the_facing_vacuum_eV": {"r2SCAN": {"valence": -6.623, "conduction": -4.838}, "HSE06": {"valence": -6.923, "conduction": -4.655}, "HSE06_with_spin_orbit_shift": {"valence": -6.786, "conduction": -4.675}}, "edges_in_this_cell's_zone": ["Γ", "0.45 Å⁻¹ from Γ"], "gap_eV": 2.111, "least_direct_gap_eV": 2.29, "vacuum_rise_from_far_to_facing_side_eV": 0.744, "before_relaxing": {"symbols": ["S", "Pt", "Se"], "cell": [[3.4463, 0.0, 0.0], [-1.72315, 2.984583, 0.0], [0.0, 0.0, 16.970596]], "positions": [[-0.0, 1.989722, 7.0], [0.0, 0.0, 8.359818], [1.72315, 0.994861, 9.970596]]}, "relaxed": {"symbols": ["S", "Pt", "Se"], "cell": [[3.606292, 0.0, 0.0], [-1.803146, 3.12314, 0.0], [0.0, 0.0, 16.576884]], "positions": [[-0.0, 2.082093, 7.0], [-0.0, 0.0, 8.224162], [1.803146, 1.041047, 9.576884]]}}, "alignment": "type I, with both carriers lowest in HfSe₂", "barriers_from_first_into_second_eV": {"electron": 0.168, "hole": 0.811}, "stack": {"principal_strains": [[0.0001, 0.0001], [-0.0001, -0.0001]], "spacing_A": 3.356, "rigid_binding_meV_per_A2": 14.35, "rise_of_second_sheet_by_the_dipole_eV": 0.051, "before_relaxing": {"symbols": ["Se", "Hf", "Se", "Se", "Hf", "Se", "Se", "Hf", "Se", "Se", "Hf", "Se", "Se", "Hf", "Se", "Se", "Hf", "Se", "Se", "Hf", "Se", "Se", "Hf", "Se", "Se", "Hf", "Se", "Se", "Hf", "Se", "Se", "Hf", "Se", "Se", "Hf", "Se", "S", "Pt", "Se", "S", "Pt", "Se", "S", "Pt", "Se", "S", "Pt", "Se", "S", "Pt", "Se", "S", "Pt", "Se", "S", "Pt", "Se", "S", "Pt", "Se", "S", "Pt", "Se", "S", "Pt", "Se", "S", "Pt", "Se", "S", "Pt", "Se", "S", "Pt", "Se"], "cell": [[13.000803, 0.0, 0.0], [-6.500401, 11.259025, 0.0], [0.0, 0.0, 23.030662]], "positions": [[-1.083401, 9.38252, 7.0], [-3.250201, 9.382521, 8.557389], [-2.1668, 7.506016, 10.114778], [-1.083401, 5.629512, 7.0], [-3.250201, 5.629512, 8.557389], [-2.1668, 3.753008, 10.114778], [2.1668, 7.506016, 7.0], [-0.0, 7.506017, 8.557389], [1.083401, 5.629512, 10.114778], [5.417001, 9.38252, 7.0], [3.250201, 9.382521, 8.557389], [4.333601, 7.506016, 10.114778], [2.1668, 3.753008, 7.0], [-0.0, 3.753008, 8.557389], [1.083401, 1.876503, 10.114778], [5.417001, 5.629512, 7.0], [3.250201, 5.629512, 8.557389], [4.333601, 3.753008, 10.114778], [-4.333601, 7.506016, 7.0], [6.500401, 7.506017, 8.557389], [7.583802, 5.629512, 10.114778], [2.1668, -0.0, 7.0], [0.0, 0.0, 8.557389], [-5.417001, 9.38252, 10.114778], [5.417001, 1.876504, 7.0], [3.250201, 1.876504, 8.557389], [4.333601, -1e-06, 10.114778], [8.667202, 3.753008, 7.0], [6.500401, 3.753008, 8.557389], [7.583802, 1.876503, 10.114778], [8.667202, -0.0, 7.0], [6.500401, -0.0, 8.557389], [1.083401, 9.38252, 10.114778], [-1.083401, 1.876504, 7.0], [9.750602, 1.876504, 8.557389], [10.834003, -1e-06, 10.114778], [9.310556, 1.324772, 13.453778], [10.810649, 2.768236, 14.67794], [8.810525, 3.345622, 16.030662], [6.810402, 3.923008, 13.453778], [8.310494, 5.366473, 14.67794], [6.31037, 5.943859, 16.030662], [5.81034, 0.458693, 13.453778], [7.310432, 1.902158, 14.67794], [5.310309, 2.479543, 16.030662], [4.310247, 6.521245, 13.453778], [5.81034, 7.964709, 14.67794], [3.810216, 8.542095, 16.030662], [3.310186, 3.05693, 13.453778], [4.810278, 4.500394, 14.67794], [2.810154, 5.07778, 16.030662], [-4.190278, 10.851639, 13.453778], [3.810216, 1.036079, 14.67794], [1.810092, 1.613464, 16.030662], [1.810093, 9.119481, 13.453778], [3.310185, 10.562946, 14.67794], [1.310062, 11.140332, 16.030662], [0.810031, 5.655166, 13.453778], [2.310124, 7.098631, 14.67794], [0.31, 7.676016, 16.030662], [-0.190031, 2.190851, 13.453778], [1.310062, 3.634315, 14.67794], [-0.690062, 4.211701, 16.030662], [5.310309, 9.98556, 13.453778], [0.31, 0.17, 14.67794], [11.310679, 0.747386, 16.030662], [-1.690123, 8.253403, 13.453778], [-0.190031, 9.696867, 14.67794], [-2.190155, 10.274253, 16.030662], [10.310618, 4.789087, 13.453778], [-1.190093, 6.232552, 14.67794], [-3.190216, 6.809937, 16.030662], [7.810463, 7.387324, 13.453778], [-3.690247, 8.830788, 14.67794], [7.310432, 9.408174, 16.030662]]}, "relaxed": {"symbols": ["Se", "Hf", "Se", "Se", "Hf", "Se", "Se", "Hf", "Se", "Se", "Hf", "Se", "Se", "Hf", "Se", "Se", "Hf", "Se", "Se", "Hf", "Se", "Se", "Hf", "Se", "Se", "Hf", "Se", "Se", "Hf", "Se", "Se", "Hf", "Se", "Se", "Hf", "Se", "S", "Pt", "Se", "S", "Pt", "Se", "S", "Pt", "Se", "S", "Pt", "Se", "S", "Pt", "Se", "S", "Pt", "Se", "S", "Pt", "Se", "S", "Pt", "Se", "S", "Pt", "Se", "S", "Pt", "Se", "S", "Pt", "Se", "S", "Pt", "Se", "S", "Pt", "Se"], "cell": [[13.000803, 0.0, 0.0], [-6.500401, 11.259025, 0.0], [0.0, 0.0, 23.04875]], "positions": [[-1.085138, 9.382664, 7.000235], [-3.250738, 9.382942, 8.560419], [-2.170412, 7.499936, 10.109515], [-1.084208, 5.628515, 7.000091], [9.749486, 5.629294, 8.558611], [-2.163486, 3.747407, 10.113865], [2.167334, 7.507139, 7.0], [-0.000392, 7.506481, 8.556812], [1.086897, 5.629324, 10.100092], [5.417798, 9.384158, 7.000458], [3.250894, 9.383234, 8.558556], [4.333302, 7.512852, 10.111146], [2.168215, 3.751707, 7.000213], [-0.000449, 3.752093, 8.558142], [1.088766, 1.875064, 10.117187], [5.417492, 5.630301, 7.00046], [3.251225, 5.628951, 8.557555], [4.337884, 3.756833, 10.114912], [8.665738, 7.506088, 7.000556], [6.500789, 7.506189, 8.560373], [7.584559, 5.62915, 10.119678], [2.166494, -0.000846, 7.000701], [9.6e-05, -0.000274, 8.561636], [7.582664, 9.382416, 10.122755], [5.417058, 1.875959, 7.000677], [3.250345, 1.875859, 8.559684], [-2.169691, 11.257613, 10.119134], [8.667026, 3.752856, 7.000685], [6.500704, 3.752761, 8.559035], [7.582093, 1.876684, 10.120363], [8.667303, 0.001068, 7.000528], [6.500289, 0.000951, 8.558894], [1.076915, 9.384392, 10.106996], [11.918568, 1.875449, 7.000453], [9.750493, 1.876436, 8.559311], [4.332728, 11.260869, 10.11976], [9.310713, 1.326063, 13.466613], [10.810432, 2.76888, 14.692933], [8.809797, 3.347385, 16.048566], [6.809532, 3.921521, 13.465635], [8.308524, 5.366993, 14.69221], [6.30941, 5.942368, 16.047663], [5.814694, 0.46142, 13.468394], [7.310213, 1.903221, 14.692593], [5.310925, 2.478446, 16.04875], [4.31079, 6.512798, 13.47482], [5.810195, 7.963584, 14.691427], [3.811153, 8.541732, 16.047252], [3.306927, 3.054398, 13.471978], [4.810603, 4.498836, 14.69371], [2.810716, 5.074669, 16.048462], [-4.190163, 10.855328, 13.463096], [3.810651, 1.03721, 14.691459], [1.810594, 1.611418, 16.04617], [1.817063, 9.116134, 13.478039], [3.311925, 10.563688, 14.692868], [1.312269, 11.142494, 16.047903], [0.806182, 5.65429, 13.485353], [2.310542, 7.096767, 14.697695], [0.310114, 7.677149, 16.048234], [-0.196862, 2.190985, 13.469285], [1.309598, 3.631474, 14.695102], [-0.691305, 4.211786, 16.047956], [5.310831, 9.981163, 13.465982], [0.310008, 0.168826, 14.689125], [11.311967, 0.748634, 16.046042], [-1.685607, 8.260862, 13.47582], [-0.188731, 9.698517, 14.694878], [-2.189675, 10.275052, 16.045922], [-2.694226, 4.794245, 13.472781], [-1.191825, 6.234264, 14.696793], [-3.193062, 6.811462, 16.046942], [7.812232, 7.387567, 13.466108], [-3.690398, 8.832567, 14.690375], [7.309868, 9.408169, 16.044934]]}}, "notes_on_the_results": {"warnings": ["One barrier is too near zero for this method to settle the type of alignment."]}, "run_times": ["r²SCAN+rVV10 relaxation of a free sheet in VASP, on 9×9 k-points, 2 runs (3 atoms): 334 to 416 s each on 16 vCPUs (AMD EPYC, Intel Xeon).", "r²SCAN and HSE06 bands of a free sheet in VASP, on 12×12 k-points (3 atoms): 106 s on 16 vCPUs (Intel Xeon).", "r²SCAN bands of a free sheet with spin–orbit coupling in VASP, on 24×24 k-points (3 atoms): 241 s on 16 vCPUs (AMD EPYC).", "r²SCAN and HSE06 bands of a free sheet in VASP, on 18×18 k-points (3 atoms): 274 s on 16 vCPUs (AMD EPYC).", "r²SCAN bands of a free sheet with spin–orbit coupling in VASP, on 36×36 k-points (3 atoms): 374 s on 16 vCPUs (Intel Xeon).", "r²SCAN+rVV10 search for the stack's spacing in VASP, on 2×2 k-points (75 atoms): 806 s on 60 vCPUs (AMD EPYC).", "r²SCAN+rVV10 relaxation of the stack in VASP, on 2×2 k-points (75 atoms): 1,284 s on 60 vCPUs (Intel Xeon).", "r²SCAN+rVV10 energy and dipole of the stack in VASP, on 2×2 k-points (75 atoms): 709 s on 60 vCPUs (Intel Xeon).", "r²SCAN+rVV10 energy and dipole of the stack's lower sheet in VASP, on 2×2 k-points (36 atoms): 527 s on 60 vCPUs (AMD EPYC).", "r²SCAN+rVV10 energy and dipole of the stack's upper sheet in VASP, on 2×2 k-points (39 atoms): 366 s on 60 vCPUs (AMD EPYC)."]}